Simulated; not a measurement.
{"formula": "FeNb2VSe10", "space_group": "Pm", "property": "altermagnetism and spin splitting", "method": {"name": "r²SCAN+rVV10", "program": "dft", "known_error": "Its classing of a given order agreed with a second analysis for all 137 antiferromagnets in our tests, so it is as sure as the calculated order and structure."}, "notes": ["These values belong to the calculated collinear order, which may well not be the real one, and another order would have others.", "In the calculated order, spins are opposed in all of the Fe–V pairs at 3.05 Å and in none of the Fe–Fe pairs at 3.49 Å. The real crystal's pattern can be another.", "The remaining notes are on the crystal's structure and ground state.", "Without a U, r²SCAN+rVV10 can turn an insulating sulfide or selenide with moments into a metal, as r²SCAN did GaV₄S₈ in our tests, though most such metals had no gap in HSE06 either.", "r²SCAN+rVV10 can give a metal moments that are too large, or that the real one lacks, and can choose the wrong order."], "caution": "The crystal's structure or ground state is in some doubt; see the notes after the results.", "structure": {"cell": {"a": 10.473, "b": 3.491, "c": 9.171, "beta": 115.16}, "sites": [["Fe", "1a", 0, 0, 0], ["Nb", "1a", 0.4435, 0, 0.7147], ["Nb", "1b", 0.7179, 0.5, 0.1655], ["V", "1b", 0.1827, 0.5, 0.8914], ["Se", "1a", 0.1728, 0, 0.6825], ["Se", "1a", 0.2548, 0, 0.1064], ["Se", "1a", 0.5941, 0, 0.2819], ["Se", "1a", 0.7144, 0, 0.9497], ["Se", "1a", 0.8446, 0, 0.4002], ["Se", "1b", -0.0085, 0.5, 0.1966], ["Se", "1b", 0.3235, 0.5, 0.4769], ["Se", "1b", 0.4464, 0.5, 0.9305], ["Se", "1b", 0.5722, 0.5, 0.6046], ["Se", "1b", 0.9256, 0.5, 0.7907]], "relaxed_in": "r²SCAN+rVV10", "starting_structure": "a calculated one from the Alexandria database"}, "values": {"is_altermagnet": false, "largest_spin_moment_within_a_sphere_μB": 3.2}, "ground_state": {"method": "r²SCAN+rVV10", "program": "dft", "energy_above_hull_meV_per_atom": 10, "magnetic_order": "antiferromagnetic"}, "notes_on_the_results": {"notes": ["It isn't an altermagnet, since a translation takes one spin's atoms to the other's, which makes the two spins' bands the same at every k-point. None of the orders that were searched is one.", "The remaining notes are on the crystal's structure and ground state.", "The crystal's relaxation moved far from the starting structure."]}}